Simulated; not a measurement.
{"guest": "S", "face": "Mo(111)", "about": "S in place of Mo, from the face inwards. That bears on whether it gathers at the face of a growing film of Mo, or is buried in it. The face was cut from the crystal with a = 3.15 Å.", "method": "Plane-wave PAW DFT in VASP 6.6.1, with its usual datasets at 450 eV. rev-vdW-DF2 made the structures, from the proposals of the learned potential PET-MAD. RPBE, BEEF-vdW and r²SCAN+rVV10 are single points on those, with all lengths scaled to each one's own lattice. The face is an ideal one, in a small cell with no other defect, and energies are electronic unless they say otherwise. The slab is Mo36, 9.7 Å thick with its lowest 9 atoms held, in a cell of 0.52 nm² by 23.5 Å. Its k-mesh is 3×3 for structures and 5×5 for energies, which are extrapolated from a Gaussian smearing of 0.2 eV, and have a dipole correction. The slab's runs have no spin, and each state was tested for a magnet from one start in rev-vdW-DF2. As the clean slab relaxed, an atom moved by 0.34 Å from the ideal cut. Against rev-vdW-DF2's, lengths are +0.9% in RPBE, +0.6% in BEEF-vdW, +0.0% in r²SCAN+rVV10. The guest is counted from H2S less H2, in the gas, and the atom that it replaces from solid Mo.", "search": "One Mo atom was replaced in each of 4 of its planes. At each site, PET-MAD relaxed 32 starts up to 1.5 Å off the site, and DFT the lowest one or two that stayed within 2.4 Å of it and left the other atoms on theirs. Any structure in which whole planes of the film had slid was set aside, even if lower, since these values are for the unfaulted film. The guest may be lower between the atoms, on top of the face, or where a neighbour has filled the site, none of which is sought here, and nor is any barrier.", "known_errors": ["Our check against measurements, mostly quoted ones, had only lone atoms in pure metals, with no halogen and only two on a lattice site. It added the interstitials' zero-point energies. For the deepest H's energy against the enthalpy of solution in the bulk, in 14 cases (H), rev-vdW-DF2 was off by a mean 0.11 eV (24% of their mean size), and by 21% in the changes between them, which met our mark. The first figure is 42% in RPBE, 52% in BEEF-vdW and 23% in r²SCAN+rVV10. For the face's state against the deepest, beside the enthalpy of segregation, in 15 cases (C, S, Si and H), rev-vdW-DF2 was off by a mean 0.29 eV (23% of their mean size), and by 56% in the changes between them, which missed our mark. The first figure is 25% in RPBE, 25% in BEEF-vdW and 30% in r²SCAN+rVV10. Those on a lattice site were off by 0.70 eV (50%) and 0.75 eV (79%), against measurements that we had marked beforehand as weak.", "In random samples, the differences between a case's states and tops moved by a mean 0.01 eV (1% of their mean size) and at most 0.10 eV, in 174 cases, with two more k-points each way in rev-vdW-DF2. Lone atoms' formation energies then moved by a mean 0.01 eV (1% of their mean size) and at most 0.14 eV, in 171 cases. The Bader charges' grid wasn't tested.", "Our DFT code, a second code with its own datasets, differed on the energies between states and tops by a mean 0.02 eV (1% of their mean size) and at most 0.14 eV, in 122 cases, and in r²SCAN+rVV10 by a mean 0.02 eV (1% of their mean size) and at most 0.15 eV, in 122 cases. It didn't repeat the formation energies.", "On lattice sites, a larger slab moved those differences in rev-vdW-DF2 by a mean 0.11 eV (13% of their mean size) and at most 0.53 eV, in 18 cases, and the formation energies by a mean 0.09 eV (5% of their mean size) and at most 0.59 eV, in 20 cases.", "Between the atoms, a larger slab moved those differences in rev-vdW-DF2 by a mean 0.08 eV (4% of their mean size) and at most 0.37 eV, in 9 cases, and the formation energies by a mean 0.05 eV (4% of their mean size) and at most 0.20 eV, in 9 cases.", "With three times the starts, on the same potential, 1 of 119 states and 1 of 15 tops were new or over 0.05 eV lower."], "sites": [{"site_under_the_outermost_atoms_Å": 0.0, "the_guest_lies": "in the site", "formation_energy_eV": {"rev-vdW-DF2": -2.33, "RPBE": -1.65, "BEEF-vdW": -2.06, "r²SCAN+rVV10": -2.3, "range": "0.68 eV, 33% of their mean size", "signs": "agree"}, "energy_over_that_at_5.2_Å_eV": {"rev-vdW-DF2": -3.58, "RPBE": -3.62, "BEEF-vdW": -3.7, "r²SCAN+rVV10": -3.98, "range": "0.40 eV, 11% of their mean size", "signs": "agree"}, "in_rev-vdW-DF2": {"move_off_the_site_Å": 0.04, "height_over_the_clean_face's_outermost_atoms_Å": 0.04, "nearest_neighbours_Å": {"Mo": [2.49, 2.6, 2.61, 2.63, 3.02, 3.03, 3.04]}, "bader_charge_e": -0.89, "largest_move_of_a_film_atom_Å": 0.08, "it_and_its_neighbours_Å": "S 0.00 0.00 0.04; Mo 0.01 -0.01 -2.46; Mo -2.50 -0.01 -0.70; Mo 1.27 2.16 -0.70; Mo 1.27 -2.18 -0.70; Mo -1.28 2.23 -1.53; Mo -1.28 -2.25 -1.54; Mo 2.60 -0.01 -1.54"}}, {"site_under_the_outermost_atoms_Å": 0.7, "the_guest_lies": "beside or over the vacancy, rather than in it", "formation_energy_eV": {"rev-vdW-DF2": -1.49, "RPBE": -0.99, "BEEF-vdW": -1.3, "r²SCAN+rVV10": -1.49, "range": "0.50 eV, 38% of their mean size", "signs": "agree"}, "energy_over_that_at_5.2_Å_eV": {"rev-vdW-DF2": -2.75, "RPBE": -2.96, "BEEF-vdW": -2.94, "r²SCAN+rVV10": -3.18, "range": "0.43 eV, 15% of their mean size", "signs": "agree"}, "in_rev-vdW-DF2": {"move_off_the_site_Å": 1.48, "height_over_the_clean_face's_outermost_atoms_Å": 0.75, "nearest_neighbours_Å": {"Mo": [2.46, 2.47, 2.47]}, "bader_charge_e": -0.9, "largest_move_of_a_film_atom_Å": 0.27, "it_and_its_neighbours_Å": "S 0.00 0.00 0.75; Mo -1.16 -2.01 -0.08; Mo -1.15 2.02 -0.08; Mo 2.32 0.01 -0.08"}}, {"site_under_the_outermost_atoms_Å": 2.5, "the_guest_lies": "in the site", "formation_energy_eV": {"rev-vdW-DF2": 1.24, "RPBE": 1.95, "BEEF-vdW": 1.61, "r²SCAN+rVV10": 1.61, "range": "0.71 eV, 44% of their mean size", "signs": "agree"}, "energy_over_that_at_5.2_Å_eV": {"rev-vdW-DF2": -0.02, "RPBE": -0.02, "BEEF-vdW": -0.02, "r²SCAN+rVV10": -0.07, "range": "0.05 eV, of values near zero", "signs": "too near zero to tell"}, "in_rev-vdW-DF2": {"move_off_the_site_Å": 0.48, "height_over_the_clean_face's_outermost_atoms_Å": -2.73, "nearest_neighbours_Å": {"Mo": [2.32, 2.47, 2.47, 2.49, 2.52, 2.73]}, "bader_charge_e": -0.94, "largest_move_of_a_film_atom_Å": 0.44, "it_and_its_neighbours_Å": "S 0.00 0.00 -2.73; Mo 0.20 0.34 -0.44; Mo -2.36 0.35 -3.35; Mo 1.48 -1.87 -3.35; Mo 0.21 0.36 -5.18; Mo -1.09 -1.89 -1.47; Mo -1.12 -1.94 -4.27"}}, {"site_under_the_outermost_atoms_Å": 5.2, "the_guest_lies": "in the site", "formation_energy_eV": {"rev-vdW-DF2": 1.26, "RPBE": 1.97, "BEEF-vdW": 1.64, "r²SCAN+rVV10": 1.68, "range": "0.71 eV, 43% of their mean size", "signs": "agree"}, "in_rev-vdW-DF2": {"move_off_the_site_Å": 0.3, "height_over_the_clean_face's_outermost_atoms_Å": -5.37, "nearest_neighbours_Å": {"Mo": [2.48, 2.51, 2.52, 2.52, 2.85, 2.87, 2.9, 2.91, 2.97]}, "bader_charge_e": -0.93, "largest_move_of_a_film_atom_Å": 0.08, "it_and_its_neighbours_Å": "S 0.00 0.00 -5.37; Mo 0.13 0.21 -7.84; Mo -2.38 0.20 -6.13; Mo 1.38 -1.97 -6.13; Mo -1.14 -1.99 -4.32; Mo 0.13 0.21 -2.53; Mo 1.39 2.39 -6.13; Mo -1.17 2.43 -4.32; Mo 2.71 0.19 -4.32; Mo -1.19 -2.08 -7.12"}}], "run_times": ["rev-vdW-DF2 single points on a crystal at several volumes in VASP (1 atoms): 353 s on 16 vCPUs (AMD EPYC).", "RPBE single points on a crystal at several volumes in VASP (1 atoms): 25 s on 16 vCPUs (AMD EPYC).", "BEEF-vdW single points on a crystal at several volumes in VASP (1 atoms): 420 s on 16 vCPUs (AMD EPYC).", "r²SCAN+rVV10 single points on a crystal at several volumes in VASP (1 atoms): 94 s on 16 vCPUs (AMD EPYC).", "a search with the learned potential PET-MAD, 5 runs (36 atoms): 30 to 39 s each on 16 vCPUs (AMD EPYC, Intel Xeon).", "rev-vdW-DF2 relaxation of a slab in VASP, with the learned potential PET-MAD choosing the steps, 7 runs (36 atoms): 427 to 1,234 s each on 16 vCPUs (AMD EPYC, Intel Xeon).", "rev-vdW-DF2 single point on a slab in VASP, with Bader's charges by critic2, 5 runs (36 atoms): 460 to 826 s each on 16 vCPUs (AMD EPYC, Intel Xeon).", "RPBE, BEEF-vdW and r²SCAN+rVV10 single points on a slab in VASP, 5 runs (36 atoms): 1,402 to 3,464 s each on 16 vCPUs (AMD EPYC, Intel Xeon).", "rev-vdW-DF2 test for spin in VASP, 5 runs (36 atoms): 942 to 1,596 s each on 16 vCPUs (AMD EPYC, Intel Xeon).", "rev-vdW-DF2 relaxation of a molecule, and its single points in four functionals, in VASP, 2 runs (2 to 3 atoms): 132 to 206 s each on 16 vCPUs (AMD EPYC)."]}